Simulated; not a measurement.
{"formula": "EuPtGe", "space_group": "P2_13", "property": "magnetic moments under pressure", "method": {"name": "r²SCAN, from cells of slightly less and more volume with the shape and atoms relaxed, at 0 K", "program": "dft", "known_error": "In our tests of r²SCAN on three strongly magnetic metals, the net moment's fall with pressure was within 12% of the measured one in two of them, but three times too small in YFe₂, and in 29 crystals whose d ln m/d ln V was 1 or more, another meta-GGA found no magnetic order in half, and typically differed by a factor of two in the rest."}, "notes": ["The values leave out spin–orbit coupling.", "The remaining notes are on the crystal's structure and ground state.", "r²SCAN puts Eu's filled 4f levels too high, which narrows the gap of a compound of divalent Eu or closes it, and its volume can be 5% too small.", "r²SCAN can choose the wrong magnetic order in a metal."], "caution": "The crystal's structure or ground state is in some doubt; see the notes after the results.", "values": {"log_moment_slope_with_log_volume": 0.07, "hydrostatic_bulk_modulus_GPa": 83.7}, "structure": {"cell": {"a": 6.532}, "sites": [["Eu", "4a", 0.124, 0.124, 0.124], ["Pt", "4a", 0.8273, 0.8273, 0.8273], ["Ge", "4a", 0.4227, 0.4227, 0.4227]], "relaxed_in": "r²SCAN", "starting_structure": "a measured one from the Crystallography Open Database"}, "ground_state": {"method": "r²SCAN", "program": "dft", "energy_above_hull_meV_per_atom": 0, "magnetic_order": "ferromagnetic", "kind_of_order_is_decided_in_this_method": false}, "notes_on_the_results": {"notes": ["With 2% less and more volume (steps of 0.02 in ln V), and the shape and atoms relaxed, in the same magnetic order, the pressure changes by +1.75 and −1.59 GPa, which is a bulk modulus of 83.7 GPa.", "The integral of the spin density's size, which is 2.36 μB per atom, changes by −0.13% when squeezed and by +0.13% when stretched, so d ln m/d ln V is 0.07. The net moment changes by −0.008 and +0.008 μB per formula unit.", "The remaining notes are on the crystal's structure and ground state.", "The magnetic order is undecided, since the lowest states are too close to rank with confidence.", "Spin–orbit coupling takes the ground state's density of states at the Fermi level from 0.46 to 1.12 per eV per atom. So large a change may come from a sharp peak, and is then unreliable."]}, "run_times": {"this_property": ["r²SCAN relaxation in a fixed cell, 3 runs (12 atoms, 432 k-points, spin-polarised, 4 steps): 55 to 68 s each on 16 vCPUs (AMD EPYC), summing to 3.1 min."]}}